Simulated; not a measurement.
{"formula": "Zn3BeSe4", "space_group": "I-42m", "property": "point defect", "of": {"defect": "interstitial Se"}, "method": {"name": "r²SCAN supercell at one k-point, searched from several starting structures in PBEsol, corrected for its size, and set against HSE06's band edges", "program": "VASP 6.6.1, with our DFT code for the band edges and the permittivity, and pydefect 0.10.1 for the correction"}, "notes": ["Charges from +2 to −2 were calculated, in a supercell of 48 atoms whose images lie 10.4 Å apart. There, at one mean-value k-point, away from Γ, VASP relaxed 16 defect structures with PBEsol, and then, with r²SCAN, the best at each charge that the defect held. A relaxation stops, often at its first step in the second functional, once it is predicted to gain under 4 meV more in the first or 8 meV in the second, and that gain is counted. One that runs out of steps may have up to 50 meV left. The size correction (after Kumagai and Oba) uses a static permittivity of 9.0 to 9.1 by axis.", "The remaining notes are on the crystal's structure and ground state.", "The gap in r²SCAN is typically 20 to 30% too narrow, by our tests."], "caution": "Some of these results are doubtful; see the notes after them.", "values": {"host_band_gap_eV": 2.98, "stable_charges": [2, 1, 0, -2], "transition_levels": [{"charges": "+2/+1", "above_valence_band_eV": 0.14, "below_conduction_band_eV": 2.84}, {"charges": "+1/0", "above_valence_band_eV": 0.46, "below_conduction_band_eV": 2.52}, {"charges": "0/-2", "above_valence_band_eV": 2.94, "below_conduction_band_eV": 0.04}], "formation_energy_with_fermi_level_at_valence_band_top_eV": {"+2": 1.94, "+1": 2.08, "0": 2.53, "-2": 8.41}, "formation_energy_with_fermi_level_in_mid_gap_eV": 2.53, "growth_for_these_energies": {"favours_the_defect": "most", "chemical_potentials_from_elements_at_0_K_eV": {"Se": 0.0}, "in_equilibrium_with": ["the phases into which the crystal would decompose, in its place", "elemental Se"]}, "opposite_growth": {"chemical_potentials_from_elements_at_0_K_eV": {"Se": -1.7}, "in_equilibrium_with": ["the phases into which the crystal would decompose, in its place", "elemental Zn", "solid ZnSe from the Materials Project"], "adds_to_formation_energy_eV": 1.7}, "unpaired_electrons": {"+2": 0, "+1": 1, "0": 0, "-2": 0}, "capture_of_a_carrier": {"charge_before": 1, "captures": "electron", "zero_phonon_line_eV": 2.52, "relaxation_energy_eV": 0.26, "mean_phonon_energy_meV": 35, "huang_rhys_factor": 7.5, "classical_barrier_to_nonradiative_capture_eV": 4.87, "emission_peak_if_radiative_eV": 2.26, "emission_width_at_300_K_eV": 0.29}}, "structure": {"cell": {"a": 5.542, "c": 11.049}, "sites": [["Zn", "2a", 0, 0, 0], ["Zn", "4d", 0, 0.5, 0.25], ["Be", "2b", 0, 0, 0.5], ["Se", "8i", 0.2342, 0.2342, 0.3815]], "relaxed_in": "r²SCAN", "starting_structure": "a calculated one from the Alexandria database"}, "ground_state": {"method": "r²SCAN", "program": "our DFT code", "energy_above_hull_meV_per_atom": 10, "magnetic_order": "none"}, "notes_on_the_results": {"notes": ["Aligned by the mean electrostatic potential, HSE06's valence-band top lies 0.33 eV below r²SCAN's, and its conduction-band bottom 0.18 eV above r²SCAN's, whose gap is 2.47 eV with the supercell's settings. Unless it is said below, a deep level stays put while those edges move, so its depth changes by that edge's shift.", "The level (0/−2) takes more than one electron at once (negative U), and there the charge −1 lies 0.23 eV higher with its hole self-trapped (and its self-interaction taken out).", "At a charge of −2, it has 5 Zn at 2.34 to 2.66 Å. At a charge of 0, it has 3 Zn at 2.32 to 2.64 Å and 1 Se at 2.36 Å, and one Se atom has moved 1.1 Å away from it. At a charge of +1, with one unpaired electron and 68% of the atoms' spin on two Se, it has 1 Se at 2.30 Å and 3 Zn at 2.38 to 2.73 Å, and one Se atom has moved 1.1 Å away from it. At a charge of +2, it has 1 Be at 2.11 Å and 2 Se at 2.40 Å, and one Be atom has moved 1.0 Å away from it.", "These energies put the crystal 10 meV per atom above its competing phases of other formulas, which is within the functional's error, so it is taken as level with them, which narrows the chemical potentials' range or fixes them.", "At a charge of +1 the defect can capture an electron from the conduction-band bottom, which frees 2.52 eV. The atoms then move, by 2.3 amu^½ Å in mass-weighted distance, and give 0.26 eV to phonons, so the emission peaks at 2.26 eV. Of that relaxation, 0.10 eV is the correction for the cell's size, mostly for the ions' polarisation beyond it. The motion and its forces are only those within the cell. By the forces that set off that motion, the phonons' mean energy is 35 meV, and so the Huang–Rhys factor is 7.5. That makes the band 0.23 eV wide at half its height in the cold, and 0.29 eV at 300 K. The two states' parabolas cross 4.9 eV up, which is the classical barrier to capture without light. Any error in HSE06's gap passes into these energies. Stiff modes rule the phonons' mean energy, so the Huang–Rhys factor is a lower bound. In our tests in GaN, this method's emission peaks were 0.15 to 0.9 eV too low.", "That near the valence-band top, and at so high a charge, (+2/+1) may not lie in the gap at all, given the error of the correction for the cell's size. That near the conduction-band bottom, and at so high a charge, (0/−2) may not lie in the gap at all, given the error of the correction for the cell's size.", "With the Fermi level at the valence-band top, the formation energy is 5.70 eV at a charge of −1. By these runs that charge is never stable.", "The level (+2/+1) lies inside r²SCAN's own valence band, and would leave the gap if it moved with that edge to HSE06's. The level (0/−2) lies inside r²SCAN's own conduction band, and would leave the gap if it moved with that edge to HSE06's. Each charge's spin was chosen at a k-point that splits degenerate levels, and in PBEsol unless another came close there, so a higher one may be the true one. Only its likeliest places were calculated, so a lower one may have been missed. Only the nearest neighbours are listed, so longer bonds may be left out. HSE06 often makes so wide a gap too narrow, by a few tenths of an eV or, in the widest, by over 2 eV, so levels may lie further from one edge or both than is given, and one just inside the true gap may be missed. The edges' error also passes into the formation energies of charged states, and of those with a shallow or localised carrier."], "on_the_method": {"known_error": "This sort of defect wasn't checked systematically, but donors' levels deeper than 0.1 eV were 0.4 eV from measured ones on average, and anion vacancies' 0.6 eV; formation energies were 0.5 eV off for Schottky and Frenkel pairs, nearly all in halides, and a like calculation of neutral oxygen vacancies was 0.8 eV off."}}, "run_times": {"this_property": ["Our DFT code, r²SCAN single point (8 atoms, 75 k-points): 7 s on 4 vCPUs (AMD EPYC).", "Our DFT code, HSE06 single point (8 atoms, 75 k-points): 23 s on 16 vCPUs (AMD EPYC).", "Our DFT code, r²SCAN single point with band energies (8 atoms, 147 k-points, bands at 4 k-points): 8 s on 4 vCPUs (AMD EPYC).", "Our DFT code, r²SCAN DFPT Γ-point phonons, permittivity and Born charges with their ground state (8 atoms, 5×5×5 k-mesh, further k-points of its own for the field's response): 26 s on 16 vCPUs (AMD EPYC).", "pydefect, finite-size charge corrections, 23 runs: 2 to 5 s each on 4 vCPUs (AMD EPYC), summing to 53 s.", "Its runs, timed or not, include those on the perfect crystal, and any on an element, but not those behind its hull of competing phases."]}}